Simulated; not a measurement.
{"formula": "MgCrO4", "space_group": "Cmcm", "property": "point defect", "of": {"defect": "Cl on O's site", "site": ["O", "8f", 0, 0.2467, 0.0438]}, "method": {"name": "r²SCAN supercell at one k-point, searched from several starting structures in PBEsol, corrected for its size, and set against HSE06's band edges", "program": "VASP 6.6.1, with our DFT code for the band edges and the permittivity, and pydefect 0.10.1 for the correction", "known_error": "Twenty donors' levels were 0.15 eV from measured ones on average, but the seven deeper than 0.1 eV were 0.4 off and the worst 1.4; formation energies were 0.5 eV off for Schottky and Frenkel pairs, nearly all in halides, and a like calculation of neutral oxygen vacancies was 0.8 eV off."}, "notes": ["Charges from +1 to −1 were calculated, in a supercell of 96 atoms whose images lie 11.0 Å apart. There, at one mean-value k-point, away from Γ, VASP relaxed nine defect structures with PBEsol, and then, with r²SCAN, the best at each charge that the defect held. A relaxation stops, often at its first step in the second functional, once it is predicted to gain under 4 meV more in the first or 8 meV in the second, and that gain is counted. One that runs out of steps may have up to 50 meV left. The size correction (after Kumagai and Oba) uses a static permittivity of 5.9 to 9.6 by axis. Of two sites it is on the one that is lowest at a charge of +1, by 0.15 eV in PBEsol. Its other charges were started only there, and on another site its levels may differ.", "Only the nearest neighbours are listed, so longer bonds may be left out.", "The remaining notes are on the crystal's structure and ground state.", "In a chromate or an alkali metal's vanadate, the gap in r²SCAN can be too wide, as four were by 15 to 23% in our tests."], "caution": "Some of these results are doubtful; see the notes after them.", "values": {"stable_charges": null, "transition_levels": null, "formation_energy_with_fermi_level_at_valence_band_top_eV": null, "formation_energy_with_fermi_level_in_mid_gap_eV": null}, "structure": {"cell": {"a": 5.485, "b": 8.314, "c": 6.345}, "sites": [["Mg", "4a", 0, 0, 0], ["Cr", "4c", 0, 0.3587, 0.25], ["O", "8f", 0, 0.2467, 0.0438], ["O", "8g", 0.2479, 0.973, 0.25]], "relaxed_in": "r²SCAN", "starting_structure": "a calculated one from the Materials Project"}, "ground_state": {"method": "r²SCAN", "program": "our DFT code", "energy_above_hull_meV_per_atom": 0, "magnetic_order": "none"}, "notes_on_the_results": {"notes": ["The band edges are HSE06's, by our DFT code, 3.8 eV apart. Aligned by the mean electrostatic potential, HSE06's valence-band top lies 0.67 eV below r²SCAN's, and its conduction-band bottom 0.46 eV above r²SCAN's, whose gap is 2.65 eV with the supercell's settings. Unless it is said below, a deep level stays put while those edges move, so its depth changes by that edge's shift.", "The defect's levels aren't settled, since at a charge of −1 a run didn't finish or didn't settle.", "The study goes on without counting those runs of the defect, so none of the numbers below is settled. As the Fermi level rises through the gap, the defect's charge goes from +1 to 0. (+1/0) lies 2.11 eV above the valence-band top and 1.68 eV below the conduction-band bottom. A missing state could only deepen the donor level.", "At a charge of +1, it has 1 Cr at 2.07 Å and 1 Mg at 2.51 Å, where O had 1 Cr at 1.61 Å and 1 Mg at 2.07 Å, and lies 0.5 Å off the site. At a charge of 0, with one unpaired electron and 82% of the atoms' spin on one Cr, it has 1 Cr at 2.14 Å and 1 Mg at 2.44 Å, where O had 1 Cr at 1.61 Å and 1 Mg at 2.07 Å, and lies 0.5 Å off the site.", "Formation energy, not settled: 1.91 eV with the Fermi level in mid-gap (0.02 eV at the valence-band top and 2.13 eV at the conduction-band bottom), with chemical potentials, counted from the elements at 0 K, of −1.20 eV for Cl and −0.98 eV for O, in equilibrium with Cl₂ gas at 1000 K and 1 bar, solid MgO from the Materials Project and solid MgCr₂O₄ from the Materials Project. By these energies the crystal can't form from O₂ at 1000 K and 1 bar (−1.10 eV for O), so the growth that needs the least of that gas is taken, whether or not it is the best.", "At a charge of 0 the defect can capture a hole from the valence-band top, which frees 2.11 eV. Its luminescence isn't settled, since its levels aren't, so these numbers are only for information. The atoms then move, by 1.7 amu^½ Å in mass-weighted distance, and give 0.84 eV to phonons, so the emission peaks at 1.27 eV. Of that relaxation, 0.27 eV is the correction for the cell's size, mostly for the ions' polarisation beyond it. The motion and its forces are only those within the cell. By the forces that set off that motion, the phonons' mean energy is 71 meV, and so the Huang–Rhys factor is 12. That makes the band 0.58 eV wide at half its height in the cold, and 0.61 eV at 300 K. The two states' parabolas cross 0.48 eV up, which is the classical barrier to capture without light. Any error in HSE06's gap passes into these energies.", "At a charge of −1 at least one starting structure didn't settle, or rearranged the whole cell, and is left out. At a charge of −1 the extra electrons spread widely from each of the search's usual starting structures that settled in PBEsol, whose conduction band lies too low. So three distorted starting structures were relaxed again at a k-point where that band lies 0.13 eV higher. None gave a settled structure with those electrons localised in the gap. A DX centre isn't ruled out."]}, "run_times": {"this_property": ["Our DFT code, r²SCAN single point (12 atoms, 60 k-points): 5 s on 4 vCPUs (AMD EPYC).", "Our DFT code, HSE06 single point with band energies (12 atoms, 84 k-points, bands at 1 k-point): 33 s on 16 vCPUs (AMD EPYC).", "Our DFT code, r²SCAN single point with band energies (12 atoms, 180 k-points, bands at 4 k-points): 7 s on 4 vCPUs (AMD EPYC).", "Our DFT code, r²SCAN DFPT Γ-point phonons, permittivity and Born charges with their ground state (12 atoms, 128 k-points, further k-points of its own for the field's response): 27 s on 16 vCPUs (AMD EPYC).", "pydefect, finite-size charge corrections, 10 runs: 2 to 3 s each on 4 vCPUs, summing to 23 s.", "Its runs, timed or not, include those on the perfect crystal, and any on an element, but not those behind its hull of competing phases."]}}